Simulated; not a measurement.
{"material": "amorphous SiO₂/largely crystalline HfO₂ with an oxide layer of 50% C and 50% Gd", "family": "dipole layers between amorphous silica and largely crystalline hafnia", "design": {"dopant": "Gd", "codopant": "C", "share": 50}, "added_cations_1e14_per_cm2": {"C": 3.63, "Gd": 3.63}, "method": "Learned potentials made this structure. NEP89 quenched the two films, and PET-MAD relaxed them, and then, with every mass set to 25 u, melted the middle of the stack at 5000 K, held it at 3200 K for 4.5 ps, cooled it to 1400 K in 9 ps and then to 100 K, and relaxed it. r²SCAN in VASP at 420 eV (PAW, Γ point, dipole correction) then relaxed it for up to 12 steps, towards 0.12 eV/Å. Atoms tagged 0 stayed where the potentials put them, and those tagged 2 moved as one body. A threshold shift is the vacuum step of a blank, which is the same stack with a layer of HfO₂, less this stack's. The learned potential is poor for open 4f shells, so it melted Y in place of Gd, and only the DFT relaxation tells the two apart. There Gd is trivalent, with its 4f electrons held in the core, so their levels are left out of the gap. In trials with C alone, no chain of bonds joined the silica to the hafnia in 12 of 16 cells. The shift of such a cell is that of two separate faces with the oxide between them, and not of a bonded gate stack. About half of the carbon was free CO₂. Our DFT code has no PAW file of Eu, Gd or Yb with 4f in the core, so VASP calculated these cells. The undoped ones are our DFT code's.", "check_against_measurements": "This method missed its check: for six elements, differences between mean shifts were 0.32 V off, where 0.25 was allowed and predicting no change gives 0.44. That supports a large change's direction, and not its size. The other quantities are unchecked. No measured shift was compared for C. Measured with Gd alone, in other stacks: about −0.35 V from a cap of unknown dose, though +0.11 V without the gate's silicon overlayer (Caraveo-Frescas et al., Applied Physics Letters, 2012).", "limits": "There is no silicon channel, gate metal or fixed charge, and the layer was put at the interface by hand. The potentials have no explicit long-range electrostatics. PET-MAD's energies favour large dipoles more than r²SCAN's do, so it probably exaggerates differences between layers. The slab's free faces can set its gap. The melt's height is fixed by an assumed volume for each oxide, which the added thickness mostly repeats.", "note": "This is one small glass. Its step scatters from glass to glass by 0.6 to 1.2 V, depending on the layer, so only the mean of many is a prediction. A state's shares are of its weight inside VASP's PAW spheres, and another division would give other shares.", "zero_of_the_shifts": "The blank only adds HfO₂ to HfO₂, which should shift nothing, yet its vacuum step lies 0.26 ± 0.05 V from that of the stack with no layer, for an unknown cause. So the zero of these shifts is unsure by about that much, and those from the blank were mostly more negative than the measured ones.", "threshold_shift_of_all_cells_V": {"mean": -0.53, "standard_error": 0.09, "cells": 125, "mean_from_the_stack_with_no_layer": -0.276}, "r2SCAN": {"vacuum_step_hafnia_less_silica_eV": -0.54, "slab_gap_eV": 4.055, "highest_filled_state_shares": {"Si": 0.0, "O": 0.88, "Hf": 0.1, "C": 0.0, "Gd": 0.01}, "lowest_empty_state_shares": {"Si": 0.0, "O": 0.14, "Hf": 0.86, "C": 0.0, "Gd": 0.0}, "threshold_shift_V": -0.988, "largest_force_left_eV_per_angstrom": 0.292, "dopants": {"C": {"effective_coordination_number": 2.44, "oxygen_bond_angstrom": 1.227, "share_of_its_oxygens_on_Si": 0.1, "share_of_its_oxygens_on_Hf": 0.3}, "Gd": {"effective_coordination_number": 5.59, "oxygen_bond_angstrom": 2.291, "share_of_its_oxygens_on_Si": 0.06, "share_of_its_oxygens_on_Hf": 0.67}}, "Si_O_Si_bridges": 47, "oxygens_on_one_Si": 2, "O_O_bonds": 0}, "structure_from_the_learned_potentials": {"cell_angstrom": [10.5, 10.5, 30.0], "elements": "Si O O O O O O O O O Si O Si O O Si Si Si O O O O Si O O O O O Si O O Si O O O Si Si O O O O O O O O Si O Si O O Si Si Si O Si Si Si Si O O Si O O Si O O O Si O O Si O O O Hf Hf Hf O O Hf Hf O O O O Hf O O O Hf O O Hf O O O Hf O O Hf Hf Hf O Hf O O O O Hf O Hf O O O Hf Hf O O O O Hf O Hf O Hf O O O O Hf O O O O O O O Hf O O O O Hf Hf O O C O O C O O O O O O Gd Gd C Gd O C O O O Gd", "tags": "1011111110001011000010010010010011111100010010001011111110001100110001112112111111112222111212121212212112212222211121222121221212221121112112221111111111111111111111", "positions_angstrom": [[6.877, 4.22, 11.505], [1.604, 3.578, 8.726], [9.089, 1.696, 9.529], [2.317, 2.706, 11.023], [7.688, 5.507, 12.016], [8.181, 9.872, 10.133], [6.327, 1.107, 14.43], [6.088, 4.58, 10.121], [5.686, 9.393, 10.64], [5.848, 6.997, 9.088], [1.526, 3.075, 7.192], [8.261, 9.441, 5.461], [9.298, 2.379, 10.955], [1.726, 1.472, 7.127], [9.92, 6.793, 12.019], [0.658, 7.778, 11.754], [8.939, 3.014, 6.108], [4.393, 4.19, 7.134], [9.164, 0.213, 7.584], [5.529, 4.785, 6.076], [4.102, 0.892, 10.788], [5.599, 0.946, 6.29], [9.341, 0.075, 5.967], [0.278, 9.229, 12.398], [7.541, 5.536, 7.646], [2.897, 3.779, 6.529], [3.783, 2.381, 13.131], [0.413, 10.182, 5.705], [8.28, 0.438, 8.905], [2.056, 7.196, 12.382], [4.138, 5.215, 8.367], [7.196, 8.347, 6.094], [10.328, 3.601, 10.743], [7.601, 8.112, 11.956], [0.918, 0.081, 10.222], [0.622, 0.204, 11.824], [1.578, 9.259, 9.535], [5.781, 3.872, 12.589], [1.435, 9.415, 7.945], [3.192, 10.084, 6.057], [8.231, 4.339, 5.404], [9.945, 1.305, 12.016], [5.116, 2.912, 7.83], [6.744, 0.899, 8.62], [8.412, 6.781, 9.82], [7.1, 5.345, 6.086], [7.702, 2.66, 7.131], [7.386, 6.855, 8.59], [3.092, 9.088, 10.087], [7.171, 6.848, 5.406], [1.367, 3.756, 10.297], [5.02, 5.719, 9.632], [3.122, 1.617, 11.87], [7.878, 2.962, 11.431], [4.399, 10.034, 9.921], [8.412, 6.81, 11.447], [7.132, 9.522, 11.347], [1.708, 10.411, 6.689], [7.702, 8.119, 7.623], [9.097, 1.572, 5.316], [4.483, 3.788, 13.5], [3.457, 5.085, 13.124], [4.488, 10.1, 8.286], [6.295, 1.896, 7.428], [0.807, 7.972, 10.137], [2.019, 0.627, 12.535], [5.653, 8.899, 6.111], [4.717, 10.113, 6.677], [10.487, 3.394, 6.618], [1.824, 5.189, 10.85], [2.881, 5.912, 11.819], [4.16, 6.241, 10.891], [4.632, 5.957, 24.684], [0.766, 4.221, 18.761], [4.94, 6.044, 19.319], [6.071, 9.46, 23.157], [2.158, 0.912, 20.452], [5.385, 2.155, 17.359], [9.027, 9.557, 20.827], [7.808, 0.763, 20.509], [2.178, 7.584, 20.538], [3.942, 8.488, 17.576], [8.672, 2.617, 20.254], [6.145, 5.939, 21.055], [2.191, 5.959, 24.633], [0.821, 2.459, 23.152], [9.883, 9.459, 24.684], [4.956, 0.71, 22.866], [1.046, 5.988, 21.104], [5.065, 2.147, 19.308], [4.093, 7.888, 20.166], [10.205, 7.709, 22.869], [8.257, 6.484, 17.622], [4.958, 7.708, 22.871], [1.353, 8.487, 15.109], [10.207, 4.21, 22.868], [10.268, 9.551, 19.193], [2.191, 2.459, 24.625], [5.815, 9.435, 17.063], [8.737, 4.207, 24.261], [6.074, 2.459, 23.162], [7.541, 4.35, 20.469], [9.883, 5.958, 24.684], [7.833, 7.761, 20.571], [8.105, 4.665, 18.439], [4.957, 4.208, 22.87], [2.232, 0.706, 22.67], [8.684, 5.991, 20.626], [0.822, 5.96, 23.158], [2.191, 9.462, 24.631], [3.484, 4.206, 24.258], [7.442, 2.462, 24.64], [7.485, 4.204, 22.677], [2.514, 0.941, 15.727], [1.827, 4.179, 20.473], [1.214, 6.0, 17.828], [7.484, 0.714, 22.677], [0.93, 2.456, 21.071], [7.484, 7.708, 22.676], [4.632, 9.458, 24.681], [3.485, 0.707, 24.256], [2.911, 5.721, 19.484], [6.071, 5.958, 23.16], [5.756, 4.115, 19.29], [3.486, 7.707, 24.259], [7.441, 9.462, 24.631], [6.377, 9.387, 20.968], [2.234, 4.21, 22.671], [1.267, 9.466, 20.898], [8.736, 7.708, 24.26], [9.885, 2.457, 24.681], [10.205, 0.708, 22.866], [4.886, 5.666, 17.41], [3.936, 0.288, 19.69], [4.632, 2.456, 24.684], [6.259, 2.281, 21.018], [8.002, 10.187, 14.589], [5.254, 9.302, 19.203], [7.442, 5.96, 24.633], [8.169, 2.574, 16.736], [1.001, 0.721, 18.901], [2.234, 7.708, 22.675], [0.822, 9.459, 23.156], [8.737, 0.708, 24.26], [6.438, 0.542, 19.032], [8.878, 8.136, 18.743], [4.777, 8.755, 16.634], [0.021, 9.566, 16.663], [7.062, 0.128, 12.549], [0.686, 9.012, 15.879], [6.461, 7.475, 18.961], [7.166, 6.045, 16.135], [10.052, 6.298, 16.922], [4.859, 4.112, 15.015], [2.25, 5.823, 16.271], [3.231, 2.756, 19.991], [7.11, 0.768, 16.649], [9.672, 2.618, 18.268], [7.141, 0.296, 13.914], [6.429, 4.048, 16.789], [1.164, 7.862, 18.808], [1.654, 1.649, 16.008], [8.926, 0.503, 18.624], [4.665, 8.372, 15.449], [0.77, 2.356, 16.287], [4.119, 6.168, 15.51]]}, "structure_after_r2SCAN": {"cell_angstrom": [10.5, 10.5, 30.0], "elements": "Si O O O O O O O O O Si O Si O O Si Si Si O O O O Si O O O O O Si O O Si O O O Si Si O O O O O O O O Si O Si O O Si Si Si O Si Si Si Si O O Si O O Si O O O Si O O Si O O O Hf Hf Hf O O Hf Hf O O O O Hf O O O Hf O O Hf O O O Hf O O Hf Hf Hf O Hf O O O O Hf O Hf O O O Hf Hf O O O O Hf O Hf O Hf O O O O Hf O O O O O O O Hf O O O O Hf Hf O O C O O C O O O O O O Gd Gd C Gd O C O O O Gd", "tags": "1011111110001011000010010010010011111100010010001011111110001100110001112112111111112222111212121212212112212222211121222121221212221121112112221111111111111111111111", "positions_angstrom": [[6.814, 4.207, 11.563], [1.604, 3.578, 8.726], [9.07, 1.698, 9.534], [2.169, 2.679, 11.023], [7.692, 5.464, 12.019], [8.159, 9.851, 10.116], [6.067, 0.887, 14.376], [5.997, 4.574, 10.194], [5.644, 9.393, 10.639], [5.848, 6.997, 9.088], [1.526, 3.075, 7.192], [8.261, 9.441, 5.461], [9.237, 2.397, 10.96], [1.726, 1.472, 7.127], [9.887, 6.779, 12.024], [0.604, 7.781, 11.754], [8.939, 3.014, 6.108], [4.393, 4.19, 7.134], [9.164, 0.213, 7.584], [5.529, 4.785, 6.076], [4.011, 0.897, 10.675], [5.599, 0.946, 6.29], [9.341, 0.075, 5.967], [0.189, 9.232, 12.37], [7.541, 5.536, 7.646], [2.897, 3.779, 6.529], [3.798, 2.321, 12.968], [0.413, 10.182, 5.705], [8.28, 0.438, 8.905], [2.002, 7.2, 12.374], [4.138, 5.215, 8.367], [7.196, 8.347, 6.094], [10.235, 3.644, 10.714], [7.542, 8.065, 11.92], [0.864, 0.065, 10.199], [0.564, 0.202, 11.802], [1.54, 9.242, 9.532], [5.772, 3.945, 12.73], [1.435, 9.415, 7.945], [3.192, 10.084, 6.057], [8.231, 4.339, 5.404], [9.915, 1.329, 12.004], [5.116, 2.912, 7.83], [6.744, 0.899, 8.62], [8.406, 6.744, 9.818], [7.1, 5.345, 6.086], [7.702, 2.66, 7.131], [7.386, 6.855, 8.59], [3.058, 9.054, 10.069], [7.171, 6.848, 5.406], [1.283, 3.768, 10.281], [4.991, 5.738, 9.641], [3.04, 1.578, 11.781], [7.791, 2.933, 11.421], [4.359, 10.006, 9.903], [8.387, 6.775, 11.447], [7.103, 9.49, 11.324], [1.708, 10.411, 6.689], [7.702, 8.119, 7.623], [9.097, 1.572, 5.316], [4.355, 3.742, 13.435], [3.342, 5.021, 13.016], [4.488, 10.1, 8.286], [6.295, 1.896, 7.428], [0.76, 7.96, 10.133], [1.982, 0.574, 12.493], [5.653, 8.899, 6.111], [4.717, 10.113, 6.677], [10.487, 3.394, 6.618], [1.764, 5.208, 10.786], [2.81, 5.928, 11.764], [4.093, 6.294, 10.856], [3.93, 5.616, 24.577], [0.169, 3.925, 18.655], [4.277, 5.727, 19.261], [5.369, 9.119, 23.05], [1.487, 0.584, 20.367], [4.825, 1.819, 17.315], [8.328, 9.216, 20.76], [7.119, 0.429, 20.449], [1.483, 7.24, 20.454], [3.347, 7.955, 17.388], [7.963, 2.282, 20.195], [5.464, 5.621, 20.972], [1.488, 5.618, 24.526], [0.118, 2.118, 23.045], [9.181, 9.118, 24.577], [4.254, 0.369, 22.759], [0.364, 5.64, 21.008], [4.405, 1.81, 19.231], [3.382, 7.585, 20.059], [9.503, 7.368, 22.762], [7.66, 6.172, 17.596], [4.255, 7.367, 22.764], [0.46, 8.087, 14.98], [9.504, 3.869, 22.761], [9.592, 9.206, 19.137], [1.488, 2.118, 24.518], [4.975, 9.33, 17.006], [8.035, 3.866, 24.154], [5.372, 2.118, 23.055], [6.874, 4.028, 20.386], [9.181, 5.617, 24.577], [7.122, 7.455, 20.496], [7.492, 4.342, 18.386], [4.254, 3.867, 22.763], [1.53, 0.366, 22.563], [7.98, 5.698, 20.525], [0.12, 5.619, 23.051], [1.488, 9.122, 24.524], [2.782, 3.865, 24.151], [6.739, 2.12, 24.533], [6.782, 3.863, 22.57], [2.07, 0.325, 16.022], [1.182, 3.848, 20.382], [0.604, 5.691, 17.714], [6.782, 0.373, 22.57], [0.251, 2.132, 20.955], [6.781, 7.368, 22.569], [3.929, 9.117, 24.574], [2.782, 0.366, 24.149], [2.255, 5.408, 19.435], [5.369, 5.616, 23.053], [5.114, 3.773, 19.27], [2.783, 7.366, 24.152], [6.739, 9.121, 24.524], [5.66, 9.046, 20.882], [1.532, 3.869, 22.564], [0.569, 9.131, 20.81], [8.034, 7.367, 24.153], [9.183, 2.116, 24.574], [9.503, 0.367, 22.759], [4.224, 5.213, 17.415], [3.236, -0.041, 19.562], [3.93, 2.115, 24.577], [5.557, 1.907, 20.945], [7.691, 9.903, 14.642], [4.542, 8.974, 19.124], [6.739, 5.619, 24.526], [7.657, 2.248, 16.678], [0.321, 0.374, 18.829], [1.532, 7.367, 22.568], [0.119, 9.118, 23.049], [8.035, 0.367, 24.153], [5.765, 0.191, 18.991], [8.187, 7.836, 18.664], [4.1, 8.509, 16.482], [-0.724, 9.209, 16.649], [7.079, 0.078, 12.539], [-0.141, 8.624, 15.808], [5.76, 7.179, 18.885], [6.465, 5.872, 16.166], [9.429, 5.984, 16.834], [4.444, 3.927, 15.001], [1.659, 5.534, 16.174], [2.562, 2.408, 19.907], [6.645, 0.386, 16.695], [9.118, 2.282, 18.261], [6.94, 0.109, 13.913], [5.88, 3.698, 16.75], [0.484, 7.53, 18.73], [1.249, 1.131, 16.197], [8.248, 0.16, 18.576], [4.054, 8.231, 15.261], [0.408, 1.943, 16.341], [3.606, 5.972, 15.546]]}, "run_times": ["melt and quench of 2 cells with the learned potential PET-MAD, 64 runs (166 atoms): 3,452 to 7,091 s each on 4 vCPUs (AMD EPYC).", "r²SCAN relaxation in VASP, 126 runs (166 atoms): 1,033 to 8,499 s each on 16 vCPUs (AMD EPYC, Intel Xeon).", "HSE06 single point in VASP, 4 runs (166 atoms): 1,476 to 3,916 s each on 16 vCPUs (AMD EPYC)."]}